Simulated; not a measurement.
{"formula": "Na2NpTe3", "space_group": "C2/m", "property": "Bader charges", "method": {"name": "r²SCAN+rVV10, with Bader's analysis of the density", "program": "our DFT code", "known_error": "In our tests on over 100 crystals, our DFT code's and VASP's mean charges of an element differed by 0.01 e in the median, and by about 0.3 e at most, in perchlorates, where our DFT code's match a calculation with all the electrons."}, "notes": ["A Bader charge is not an oxidation state: in a salt it's usually smaller, and in an alloy it also counts how the atoms share the space.", "Our own script averages the atoms' charges, and gives any maximum of the density on a bond between two like atoms of a non-metal or metalloid to those atoms.", "The values leave out spin–orbit coupling.", "The remaining notes are on the crystal's structure and ground state.", "A partly filled 5f shell has several states in r²SCAN, and a calculation can end in one that is up to 0.1 eV per atom above the lowest, with another gap and another ranking of the magnetic orders.", "The ground state's moments on neptunium are the spins alone, without the orbital moments that spin–orbit coupling brings. The real moments on neptunium, and their order, may be quite different, or they may vanish.", "With moments on an open 5f shell, the gap in r²SCAN+rVV10 was typically one to two thirds of HSE06's in our tests, both without spin–orbit coupling, which may narrow them.", "r²SCAN+rVV10 can choose the wrong magnetic order, or give one to a crystal that really has none."], "values": {"mean_charges_e": {"Na": 0.85, "Np": 1.73, "Te": -1.15}, "mean_basin_volumes_Å3": {"Na": 10.2, "Np": 22.3, "Te": 49.3}}, "structure": {"cell": {"a": 7.744, "b": 13.41, "c": 7.784, "beta": 109.37}, "sites": [["Na", "2a", 0, 0, 0], ["Na", "2d", 0, 0.5, 0.5], ["Na", "4g", 0, 0.3395, 0], ["Np", "4h", 0, 0.1674, 0.5], ["Te", "4i", 0.2292, 0, 0.7359], ["Te", "8j", 0.2457, 0.1751, 0.2636]], "relaxed_in": "r²SCAN+rVV10", "starting_structure": "a calculated one from the Alexandria database"}, "ground_state": {"method": "r²SCAN+rVV10", "program": "our DFT code", "energy_above_hull_meV_per_atom": 10, "magnetic_order": "antiferromagnetic"}, "run_times": {"this_property": ["Our DFT code, r²SCAN+rVV10 single point with Bader charges, with its SCF unconverged (24 atoms, 60 k-points, spin-polarised): 19 min on 16 vCPUs (Intel Xeon).", "Our DFT code, r²SCAN+rVV10 single point with Bader charges (24 atoms, 60 k-points, spin-polarised): 17 min on 32 vCPUs (Intel Xeon).", "Together these used 14 vCPU-hours."]}}